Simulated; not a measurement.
{"formula": "VNi3Pt", "space_group": "Cm", "property": "Bader charges", "method": {"name": "r²SCAN, with Bader's analysis of the density", "program": "our DFT code", "known_error": "In our tests on over 100 crystals, our DFT code's and VASP's mean charges of an element differed by 0.01 e in the median, and by about 0.3 e at most, in perchlorates, where our DFT code's match a calculation with all the electrons."}, "notes": ["A Bader charge is not an oxidation state: in a salt it's usually smaller, and in an alloy it also counts how the atoms share the space.", "Our own script averages the atoms' charges, and gives any maximum of the density on a bond between two like atoms of a non-metal or metalloid to those atoms.", "Electrons between the atoms, as in an electride, count as an atom's unless the density has a maximum there.", "The values leave out spin–orbit coupling."], "caution": "The crystal's structure or ground state is in some doubt; see the notes after the results.", "structure": {"cell": {"a": 8.119, "b": 3.577, "c": 5.777, "beta": 134.85}, "sites": [["V", "2a", 0, 0, 0], ["Ni", "2a", 0.2059, 0, 0.6101], ["Ni", "2a", 0.3967, 0, 0.1862], ["Ni", "2a", 0.6139, 0, 0.8067], ["Pt", "2a", 0.8027, 0, 0.4027]], "relaxed_in": "r²SCAN", "starting_structure": "a calculated one from the Alexandria database"}, "values": {"mean_charges_e": {"V": 1.25, "Ni": -0.09, "Pt": -0.97}, "mean_basin_volumes_Å3": {"V": 9.0, "Ni": 11.0, "Pt": 17.4}}, "ground_state": {"method": "r²SCAN", "program": "our DFT code", "energy_above_hull_meV_per_atom": 51, "magnetic_order": "ferrimagnetic"}, "notes_on_the_results": {"notes": ["The remaining notes are on the crystal's structure and ground state.", "DFT often gives a metal weak moments that the real one lacks, so this one's may not be real."]}, "run_times": {"this_property": ["Our DFT code, r²SCAN single point with Bader charges (5 atoms, 1,620 k-points, spin-polarised): 82 s on 16 vCPUs (AMD EPYC)."]}}